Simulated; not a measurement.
{"formula": "InSe", "space_group": "P6_3/mmc", "property": "large polarons", "method": {"name": "r²SCAN+rVV10, by Fröhlich's model and Feynman's solution of it, from the band masses, the Born charges and the vibrations at Γ, with the response to a field in r²SCAN", "program": "dft", "known_error": "In our tests on six simple semiconductors and halides, the electrons' coupling lay within 20% of the value that follows from measurements in five (listed by Devreese, arXiv:cond-mat/0004497) and was half of it in CuCl (whose measured phonon we took from memory), and holes, edges of d or f bands and compounds of Pb, Bi or Po weren't tested."}, "notes": ["Spin–orbit coupling is left out. Where an edge is made of the levels of In or Se, other than s levels, it can change that carrier's mass severalfold, and the other values change with the mass.", "Masses are in electron masses, at the polar phonons' energy from each band edge, and α is the Fröhlich coupling. The model leaves out short-range forces, which can trap a carrier whatever its α."], "caution": "Some of these results are doubtful; see the notes after them.", "structure": {"cell": {"a": 4.017, "c": 16.929}, "sites": [["In", "4f", "1/3", "2/3", 0.1677], ["Se", "4f", "1/3", "2/3", 0.5928]], "relaxed_in": "r²SCAN+rVV10", "starting_structure": "a calculated one from the Materials Project"}, "values": {"electron_frohlich_coupling": 0.278, "electron_polaron_binding_meV": 7.2, "electron_polaron_mass_m_e": 0.12, "hole_frohlich_coupling": 0.589, "hole_polaron_binding_meV": 15, "hole_polaron_mass_m_e": 0.31, "mean_longitudinal_polar_phonon_meV": 26}, "ground_state": {"method": "r²SCAN+rVV10", "program": "dft", "energy_above_hull_meV_per_atom": 0, "magnetic_order": "none"}, "notes_on_the_results": {"notes": ["ε∞ is 7.08 and ε₀ is 9.46, and 1/ε∞ − 1/ε₀, as a mean over directions, is 0.0346. The longitudinal polar modes that screen most lie at about 26 meV.", "Electrons, at Γ: the conductivity mass is 0.12, and α uses ⟨√m⟩² = 0.12. Summed over the polar modes, α is 0.28, and with a mean phonon of 26 meV the length √(ħ/2mω) is 35.4 Å. The polaron is bound by 7.2 meV, and its mass is 0.12.", "Holes, at Γ: the conductivity mass is 0.27, and α uses ⟨√m⟩² = 0.46. Summed over the polar modes, α is 0.59, and with a mean phonon of 26 meV the length √(ħ/2mω) is 17.9 Å. The polaron is bound by 15.4 meV, and its mass is 0.31. With the band's anisotropy, the coupling adds to the polaron's mass, to first order, as α = 0.94 would in a round band. By direction and band, the masses run from about 0.082 to 1.8 or more, so one mass stands for them only roughly.", "Each band within 0.12 eV of an edge is calculated out to 0.4 Å⁻¹ from it, and interpolated smoothly between the calculated directions. The conductivity mass is from the carriers' mean squared speed in those bands, by Boltzmann's weights. Their kT is set to two fifths of the phonons' energy, so that a parabolic band's current would be carried at that energy.", "For the coupling and the range of masses, a band is taken as a parabola in each direction, which understates α and the polaron's mass where it flattens further out. Where it doesn't reach the phonons' energy, the parabola is fitted where it comes nearest to that, and is rough. In the coupling, a split-off band counts by its Boltzmann factor at 300 K, or is left out if it's over 0.04 eV away and flat in some direction. A polaron's mass is the conductivity mass times the factor that Feynman's whole solution gives for the ellipsoid that best fits its band.", "The lowest vibration at Γ, at 17 cm⁻¹, is too near zero to tell whether the crystal would distort.", "With so narrow a calculated gap, ε∞ and a light band's mass can be far off, and the polarons' values with them.", "The remaining notes are on the crystal's structure and ground state.", "At its size, the gap in r²SCAN+rVV10 is typically 20 to 40% too narrow, by our tests, and can be under half the real one."]}, "run_times": {"this_property": ["r²SCAN+rVV10 finite-difference Γ-point phonons with their ground state (8 atoms, 128 k-points): 40 s on 16 vCPUs (AMD EPYC).", "r²SCAN DFPT permittivity and Born charges with their ground state (8 atoms, 128 k-points, 784-point k-mesh for the field's response in a reduced basis): 1.8 min on 16 vCPUs (AMD EPYC).", "r²SCAN+rVV10 single point with band energies (8 atoms, 128 k-points, bands at 42 k-points): 10 s on 4 vCPUs (AMD EPYC).", "Together these used 40 vCPU-minutes."]}}